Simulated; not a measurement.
{"formula": "CuBeGaSe3", "space_group": "Cm", "property": "band gap under pressure", "method": {"name": "r²SCAN, from cells of slightly less and more volume with the shape and atoms relaxed, at 0 K", "program": "dft", "known_error": "In our tests of r²SCAN on nine mostly stiff crystals without moments, the gap's dE/d ln V was on average 1.0 eV from the measured one and its dE/dP 7 meV per GPa, though a soft crystal's error per GPa can be many times that."}, "notes": ["The remaining notes are on the crystal's structure and ground state.", "r²SCAN puts Cu's and Ag's filled d levels too high, so such a compound's gap is typically 0.6 to 1.1 eV too narrow, and can close."], "structure": {"cell": {"a": 12.736, "b": 3.841, "c": 5.482, "beta": 115.42}, "sites": [["Cu", "2a", 0, 0, 0], ["Be", "2a", 0.3395, 0, 0.3417], ["Ga", "2a", 0.6694, 0, 0.6829], ["Se", "2a", 0.1771, 0, 0.4139], ["Se", "2a", 0.4933, 0, 0.7338], ["Se", "2a", 0.8373, 0, 0.1153]], "relaxed_in": "r²SCAN", "starting_structure": "a calculated one, made by putting other elements into a structure from the Materials Project or the Crystallography Open Database and relaxing it with the learned potential PET-OMat"}, "values": {"gap_slope_with_pressure_meV_per_GPa": 66.5, "gap_slope_with_log_volume_eV": -4.82, "least_direct_gap_slope_with_log_volume_eV": -4.75, "hydrostatic_bulk_modulus_GPa": 72.4}, "ground_state": {"method": "r²SCAN", "program": "dft", "energy_above_hull_meV_per_atom": 27, "band_gap_eV": 1.03, "magnetic_order": "none"}, "notes_on_the_results": {"notes": ["With 2% less and more volume (steps of 0.02 in ln V), and the shape and atoms relaxed, the pressure changes by +1.51 and −1.38 GPa, which is a bulk modulus of 72.4 GPa. Each 1% of volume changes a by 0.33%, b by 0.36% and c by 0.32%, and the angles too.", "The r²SCAN gap changes by +99 meV when squeezed and by −93 meV when stretched, so dE/d ln V is −4.82 eV and dE/dP is 66.5 meV per GPa.", "The least direct gap changes by +98 meV when squeezed and by −92 meV when stretched, so its dE/d ln V is −4.75 eV and its dE/dP is 65.6 meV per GPa."]}, "run_times": {"this_property": ["r²SCAN relaxation in a fixed cell, 7 runs (6 atoms, 320 k-points): from 10 s (3 steps) to 24 s (4 steps) on 16 vCPUs (AMD EPYC), summing to 1.9 min.", "r²SCAN single point with band energies, 3 runs (6 atoms, bands at 62 k-points): from 13 s (72 k-points) to 18 s (200 k-points) on 4 vCPUs (AMD EPYC), summing to 44 s.", "Together these used 33 vCPU-minutes."]}}